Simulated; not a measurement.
{"formula": "CdInSbTe", "space_group": "R3m", "property": "point defect", "of": {"defect": "N on Te's site"}, "method": {"name": "HSE06 supercell at one k-point, with the atoms held where r²SCAN+rVV10 left them after a search in PBEsol, and corrected for its size", "program": "VASP 6.6.1, with our DFT code for the band gap and the permittivities, and pydefect 0.10.1 for the correction", "known_error": "Only two deep acceptors' levels were checked, which were 0.06 and 0.13 eV deeper than measured."}, "notes": ["Charges from +1 to −1 were calculated, in a supercell of 48 atoms whose images lie 12.2 Å apart. There, at one mean-value k-point, away from Γ, VASP relaxed ten defect structures with PBEsol, and then, with r²SCAN+rVV10, the best at each charge that the defect held. A relaxation stops, often at its first step in the second functional, once it is predicted to gain under 4 meV more in the first or 8 meV in the second, and that gain is counted. One that runs out of steps may have up to 50 meV left. The size correction (after Kumagai and Oba) uses a static permittivity of 13.3 to 13.8 by axis. Across a direct gap of only 0.54 eV that permittivity may be too large, and so the correction too small.", "Only the nearest neighbours are listed, so longer bonds may be left out.", "A shallow level's depth isn't the hybrid's own, since the model takes its mass and permittivity from the study in r²SCAN.", "The remaining notes are on the crystal's structure and ground state.", "The ground state's two gaps alone don't show whether spin–orbit coupling has inverted the bands.", "Without spin–orbit coupling, a narrow gap in r²SCAN+rVV10 of a compound of Sb, Te, Hg or Tl can be too wide as well as too narrow.", "With spin–orbit coupling a gap in r²SCAN+rVV10 is usually too narrow, unless the bands are inverted, so it needn't be nearer the real one than the gap without."], "caution": "Some of these results are doubtful; see the notes after them.", "values": {"host_band_gap_eV": 0.81, "stable_charges": [0, -1], "transition_levels": [{"charges": "0/-1", "above_valence_band_eV": 0.03, "below_conduction_band_eV": 0.78, "kind": "shallow acceptor"}]}, "structure": {"cell": {"a": 4.605, "c": 22.666}, "sites": [["Cd", "3a", 0, 0, 0], ["In", "3a", 0, 0, 0.4961], ["Sb", "3a", 0, 0, 0.123], ["Te", "3a", 0, 0, 0.6217]], "relaxed_in": "r²SCAN+rVV10", "starting_structure": "a calculated one, made by putting other elements into a structure from the Materials Project or the Crystallography Open Database and relaxing it with the learned potential PET-OMat"}, "ground_state": {"method": "r²SCAN+rVV10", "program": "our DFT code", "energy_above_hull_meV_per_atom": 17, "magnetic_order": "none"}, "notes_on_the_results": {"notes": ["VASP then ran HSE06 on two of the defect's structures and on the perfect cell, with the atoms held. Those are the states that were stable in r²SCAN or might become so, and the hybrid hasn't tested any other charge. The valence-band top is the perfect cell's highest level, moved by r²SCAN's step from its k-point to the true top, and the gap of 0.8 eV is HSE06's by our DFT code. These values leave out spin–orbit coupling, which narrows the ground state's gap by 0.23 eV.", "As the Fermi level rises through the gap, the defect's charge goes from 0 to −1. (0/−1) is shallow: no deeper state of its hole was found, and a hydrogen-like model with a calculated band mass of 0.44 free-electron masses binds it by roughly 0.032 eV. No positive state was found to be stable in the gap.", "Counting from the valence-band top, the study from r²SCAN+rVV10's energies, in the same gap, has (0/−1) shallow, about 0.032 eV from the valence-band top by a hydrogen-like model.", "At a charge of −1, it has 1 In at 2.18 Å and 3 Cd at 2.23 Å, where Te had 3 Cd at 2.85 Å and 1 In at 2.85 Å.", "In HSE06 some of the charge is in a band at a charge of 0, so that state is left out.", "These further numbers aren't settled. A state at a charge of 0 isn't counted, since some of the charge is in a band. If it is counted, then by HSE06's own states, at 0 and −1, (0/−1) lies 0.03 eV above the valence-band top. The energy of so spread a hole depends on the cell. At its one k-point, the perfect crystal's highest filled level lies 0.18 eV below the valence-band top, and the hole gains up to 0.08 eV by exchange with itself."]}, "run_times": {"this_property": ["Our DFT code, r²SCAN single point, 2 runs (4 atoms): 4 s (64 k-points) and 8 s (256 k-points) on 4 vCPUs (Intel Xeon 6975P-C).", "Our DFT code, r²SCAN single point with band energies, 3 runs (4 atoms, 196 k-points): from 5 s (bands at 3 k-points) to 24 s (bands at 98 k-points) on 4 vCPUs, summing to 34 s.", "Our DFT code, HSE06 single point (4 atoms, 108 k-points): 27 s on 16 vCPUs (AMD EPYC).", "Our DFT code, r²SCAN DFPT Γ-point phonons, permittivity and Born charges with their ground state (4 atoms, 256 k-points, further k-points of its own for the field's response): 2.1 min on 4 vCPUs (Intel Xeon 6975P-C).", "pydefect, finite-size charge corrections, 10 runs: 2 to 3 s each on 4 vCPUs (AMD EPYC), summing to 21 s.", "Its runs, timed or not, include those on the perfect crystal, and the semilocal search for the defect's structures."]}}